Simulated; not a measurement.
{"formula": "K3Cu3Th2S7", "space_group": "Cmcm", "property": "Bader charges", "method": {"name": "r²SCAN, with Bader's analysis of the density", "program": "our DFT code", "known_error": "In our tests on over 100 crystals, our DFT code's and VASP's mean charges of an element differed by 0.01 e in the median, and by about 0.3 e at most, in perchlorates, where our DFT code's match a calculation with all the electrons."}, "notes": ["Sites are numbered by element in the order of the structure's list, and are given only where an element's atoms differ by 0.05 e or more.", "A Bader charge is not an oxidation state: in a salt it's usually smaller, and in an alloy it also counts how the atoms share the space.", "Our own script averages the atoms' charges, and gives any maximum of the density on a bond between two like atoms of a non-metal or metalloid to those atoms.", "The values leave out spin–orbit coupling.", "The remaining notes are on the crystal's structure and ground state.", "r²SCAN puts Cu's and Ag's filled d levels too high, so such a compound's gap is typically 0.6 to 1.1 eV too narrow, and can close."], "structure": {"cell": {"a": 4.057, "b": 14.174, "c": 24.697}, "sites": [["K", "4c", 0, 0.0692, 0.25], ["K", "8f", 0, 0.4541, 0.5619], ["Cu", "4c", 0, 0.3416, 0.25], ["Cu", "8f", 0, 0.2626, 0.037], ["Th", "8f", 0, 0.1905, 0.6418], ["S", "4c", 0, 0.7495, 0.25], ["S", "8f", 0, 0.1427, 0.532], ["S", "8f", 0, 0.1818, 0.1196], ["S", "8f", 0, 0.4345, 0.1728]], "relaxed_in": "r²SCAN", "starting_structure": "a measured one from the Crystallography Open Database"}, "values": {"mean_charges_e": {"K": 0.83, "Cu": 0.44, "Th": 2.31, "S": -1.2}, "charges_of_unlike_sites_e": {"S1": -1.18, "S2": -1.17, "S3": -1.22, "S4": -1.23}, "mean_basin_volumes_Å3": {"K": 20.8, "Cu": 13.7, "Th": 20.5, "S": 30.1}}, "ground_state": {"method": "r²SCAN", "program": "our DFT code", "energy_above_hull_meV_per_atom": 0, "magnetic_order": "none"}, "notes_on_the_results": {"notes": ["The remaining notes are on the crystal's structure and ground state.", "The crystal's relaxation began in space group Pbcn with 60 atoms in the primitive cell, and ended within 0.03 Å of the higher symmetry of space group Cmcm."]}, "run_times": {"this_property": ["Our DFT code, r²SCAN single point with Bader charges (30 atoms, 54 k-points): 26 s on 16 vCPUs (Intel Xeon)."]}}